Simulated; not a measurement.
{"formula": "BaSrSb3", "space_group": "Pnna", "property": "relaxed structure and formation energy", "method": {"name": "r²SCAN+rVV10", "program": "dft"}, "notes": ["A learned potential took the relaxation's first steps, and DFT finished it. No distortion of lower symmetry was looked for, except any that an order of spins or orbitals brings, so the crystal may be unstable against one.", "The values with spin–orbit coupling rest on a further run, with no atom moved. All the others leave it out.", "The hull is built from a list of measured and predicted phases of these elements, in the same method. Most of those were relaxed by a learned potential and then loosely by DFT, which in a few left the potential's cell as it was.", "The states at the Fermi level are averaged over about 0.1 eV.", "A label such as Sb1 counts that element's sites, in the structure's order.", "The formation energy is relative to bcc Ba, fcc Sr (ferromagnetic in r²SCAN+rVV10, unlike the real metal; the moments lower that metal by about 8 meV per Sr atom) and rhombohedral Sb.", "Our list of phases has no other structure of this formula, so none was compared."], "values": {"formation_energy_eV_per_atom": -0.975, "energy_above_hull_meV_per_atom": 38, "cohesive_energy_eV_per_atom": 3.49, "band_gap_eV": 0.0, "states_at_fermi_level_per_eV_per_atom": 0.3, "unenhanced_sommerfeld_coefficient_mJ_per_K2_per_mol_of_atoms": 0.71, "density_g_per_cm3": 5.65, "volume_Å3_per_atom": 34.68, "magnetic_order": "none", "formation_energy_with_spin_orbit_eV_per_atom": -0.979, "band_gap_with_spin_orbit_eV": 0.0, "states_at_fermi_level_with_spin_orbit_per_eV_per_atom": 0.3, "dimensions_of_bonding": 3, "is_polar": false, "nearest_neighbours_Å": {"Sb–Sb": 2.93, "Sr–Sb": 3.37, "Ba–Sb": 3.48}, "neighbours": {"Ba": "10 Sb at 3.48 to 3.98 Å", "Sr": "8 Sb at 3.37 to 3.56 Å", "Sb1": "2 Sb at 3.10 Å (130° apart), 4 Sr (2 at 3.52 and 2 at 3.56 Å) and 2 Ba at 3.53 Å", "Sb2": "2 Sb at 2.93 and 3.10 Å, 2 Sr at 3.37 and 3.43 Å and 4 Ba at 3.48 to 3.98 Å [2 more Sb at 3.90 to 3.98 Å]"}, "lowest_mixture_of_other_formulas": [{"formula": "Ba2Sb3", "space_group": "P2_1/c", "share_of_atoms": 0.5, "formation_energy_eV_per_atom": -1.057, "structure_is_from": "the Materials Project"}, {"formula": "Sr2Sb3", "space_group": "P2_1/c", "share_of_atoms": 0.5, "formation_energy_eV_per_atom": -0.97, "structure_is_from": "the Materials Project"}], "energy_above_that_mixture_meV_per_atom": 38}, "structure": {"cell": {"a": 15.298, "b": 6.782, "c": 6.686}, "sites": [["Ba", "4c", 0.25, 0, 0.0343], ["Sr", "4d", 0.5, 0.25, 0.25], ["Sb", "4d", 0.0711, 0.25, 0.25], ["Sb", "8e", 0.156, 0.5404, 0.9492]], "relaxed_in": "r²SCAN+rVV10", "before_relaxation": {"source": "a calculated one from the Alexandria database", "space_group": "Pnna", "cell": {"a": 15.427, "b": 6.843, "c": 6.739}, "sites": [["Ba", "4c", 0.25, 0, 0.0365], ["Sr", "4d", 0.5003, 0.25, 0.25], ["Sb", "4d", 0.0682, 0.25, 0.25], ["Sb", "8e", 0.1552, 0.5415, 0.9481]]}}, "notes_on_the_results": {"notes": ["The relaxed crystal is itself among the listed phases, one from Alexandria.", "No moments survive from a start with parallel spins."], "on_the_method": {"known_error": "On compounds with a large volume per atom in our tests, it missed measured formation enthalpies by 0.06 eV per atom and volumes by 1.7% on average. Its competing phases and elements may have used any of our builds. Put on one zero, their energies agreed within 0.13 meV per atom in nine of ten, but about one magnetic run in fifty ended in another state."}}, "run_times": {"relaxation_and_ground_state": ["The learned potential PET-MAD, first guess at the structure, which DFT may not use (20 atoms): 12 s on 4 vCPUs (Intel Xeon).", "r²SCAN+rVV10 single point, 4 runs (20 atoms): from 23 s (60 k-points, light settings) to 67 s (60 k-points, spin-polarised, light settings) on 4 vCPUs, summing to 3.0 min.", "r²SCAN+rVV10 relaxation (20 atoms, 60 k-points, 8 steps): 55 s on 4 vCPUs (Intel Xeon 6975P-C).", "r²SCAN+rVV10 single point with band energies (20 atoms, 64 k-points, bands at 94 k-points): 4 s on one H100 GPU.", "r²SCAN+rVV10 single point with density of states (20 atoms, 36 k-points, 288-point k-mesh for the density of states): 52 s on 4 vCPUs (Intel Xeon 6975P-C).", "r²SCAN+rVV10+SOC single point with density of states (20 atoms, 36 k-points, 288-point k-mesh for the density of states): 1.7 min on 16 vCPUs (AMD EPYC).", "Together these used 47 vCPU-minutes and 4 s of an H100."]}}